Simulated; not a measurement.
{"formula": "Sr2GaNbO6", "space_group": "I4/m", "property": "Seebeck coefficient against doping and temperature", "of": {"carriers": "holes"}, "method": {"name": "Boltzmann equation at a constant relaxation time, on HSE06's bands with spin–orbit coupling, as our own script fitted them to its levels and r²SCAN's", "program": "The DFT code and BoltzTraP2 26.3.1"}, "notes": ["BoltzTraP2 interpolated the bands from 206 k-points that symmetry leaves distinct, and misses further points near the edges by about 1 meV.", "Each mass is that of one parabolic band with as many holes and the same conductivity or Seebeck coefficient.", "The values without an axis are for grains of all orientations side by side.", "While one sign of carrier conducts, the coefficient depends on how the relaxation time changes with energy, and not on its length. The second set of values has scattering in proportion to the density of states, which in doped crystals missed measurements by more, nearly always falling short, and sometimes had the wrong sign.", "Doping only moves the Fermi level in the static crystal's bands, which is crude at 10²¹ per cm³. Phonon drag and polarons are left out, and whether the crystal can be so doped or so heated isn't calculated.", "The remaining notes are on the crystal's structure and ground state.", "In a wide-gap oxide of Ti, V, Nb, Ta, Mo or W, the gap in r²SCAN is typically 0 to 15% below the measured edge of absorption, by our tests."], "caution": "Some of these results are doubtful; see the notes after them.", "structure": {"cell": {"a": 5.562, "c": 7.929}, "sites": [["Sr", "4d", 0, 0.5, 0.25], ["Ga", "2a", 0, 0, 0], ["Nb", "2b", 0, 0, 0.5], ["O", "4e", 0, 0, 0.2501], ["O", "8h", 0.2218, 0.2779, 0]], "relaxed_in": "r²SCAN", "starting_structure": "a calculated one from the Materials Cloud three-dimensional crystals database, as copied in the data set Massive Atomic Diversity"}, "values": {"net_doping_per_cm3": [1e+18, 1e+19, 1e+20, 1e+21], "seebeck_coefficient_microvolt_per_K": {"300 K": [718, 520, 323, 138], "600 K": [796, 597, 400, 206], "900 K": [837, 638, 440, 244]}, "seebeck_coefficient_with_scattering_by_density_of_states_microvolt_per_K": {"300 K": [672, 474, 280, 107], "600 K": [759, 560, 363, 174], "900 K": [803, 604, 406, 212]}, "seebeck_coefficient_by_axis_microvolt_per_K": {"a": {"300 K": [725, 526, 330, 148], "600 K": [809, 611, 413, 220], "900 K": [849, 651, 452, 255]}, "c": {"300 K": [712, 514, 317, 128], "600 K": [782, 584, 386, 191], "900 K": [823, 625, 426, 230]}}, "conductivity_over_relaxation_time_1e18_per_ohm_m_s": {"300 K": [0.016, 0.16, 1.6, 15], "600 K": [0.015, 0.15, 1.5, 14], "900 K": [0.013, 0.13, 1.3, 13]}, "conductivity_over_relaxation_time_by_axis_1e18_per_ohm_m_s": {"a": {"300 K": [0.011, 0.11, 1.1, 11], "600 K": [0.011, 0.11, 1.1, 11], "900 K": [0.011, 0.11, 1.1, 11]}, "c": {"300 K": [0.026, 0.26, 2.6, 24], "600 K": [0.022, 0.22, 2.2, 21], "900 K": [0.019, 0.19, 1.9, 18]}}, "fermi_level_below_the_valence_band_top_eV": {"300 K": [-0.15, -0.09, -0.03, 0.05], "600 K": [-0.35, -0.24, -0.12, 0.02], "900 K": [-0.58, -0.4, -0.22, -0.03]}, "conductivity_mass_in_electron_masses": {"300 K": [1.8, 1.8, 1.8, 1.8], "600 K": [1.9, 1.9, 1.9, 2.0], "900 K": [2.1, 2.1, 2.1, 2.2]}, "seebeck_mass_in_electron_masses": {"300 K": [5.7, 5.7, 5.7, 5.4], "600 K": [5.2, 5.2, 5.2, 5.1], "900 K": [4.8, 4.8, 4.7, 4.6]}, "highest_power_factor_over_relaxation_time_1e10_W_per_m_K2_s": {"300 K": 29, "600 K": 60, "900 K": 78}, "doping_at_that_power_factor_per_cm3": {"300 K": 8e+20, "600 K": 1e+21, "900 K": 1e+21}, "seebeck_coefficient_at_that_power_factor_microvolt_per_K": {"300 K": 154, "600 K": 206, "900 K": 244}, "gap_of_these_bands_eV": 4.92}, "ground_state": {"method": "r²SCAN", "program": "dft", "energy_above_hull_meV_per_atom": 0, "magnetic_order": "none"}, "notes_on_the_results": {"notes": ["The bands are r²SCAN's, corrected by a fit to HSE06's own levels at 44 k-points. Near the edges the fit misses a point that is left out of it by about 1 meV, on average.", "The bands have a gap of 4.92 eV, against a gap of 3.86 eV in r²SCAN with spin–orbit coupling.", "Within 0.3 eV of their top, the valence bands have maxima at Γ (one valley, shared by 2 bands), at a point near k = (0, 0, 0.63) (2 valleys, 0.09 eV lower) and at a point near k = (0.01, 0, 0.2) (2 valleys, 0.16 eV lower). Here k is in the reciprocal axes of the conventional cell. Valleys with a barrier of under 15 meV between them count as one.", "The highest power factor is sought among the dopings of 10¹⁷ to 10²¹ per cm³ that give the coefficient the carriers' own sign, and leave the Fermi level within 0.5 eV of the gap. At 600 and 900 K it is still rising at one of those limits."], "on_the_method": {"known_error": "In our only tests with gaps over 1 eV in r²SCAN, on three oxides and TiCoSb, whose gaps reach 2.2 eV, it fell short of all 14 measured coefficients, typically by a third."}}, "run_times": {"this_property": ["r²SCAN+SOC single point with band energies, 2 runs (10 atoms, 4×4×4 k-mesh): 11 s (bands at 48 k-points) and 25 s (bands at 169 k-points) on 16 vCPUs (AMD EPYC).", "r²SCAN+SOC single point with band energies, 2 runs (10 atoms, 4×4×4 k-mesh): 12 s (bands at 9 k-points) and 19 s (bands at 14 k-points) on 4 vCPUs (AMD EPYC).", "Gaussian-process model of a hybrid's correction to the bands, 3 runs: 1 to 2 s each on 4 vCPUs (AMD EPYC), summing to 5 s.", "HSE06+SOC single point with band energies, 2 runs (10 atoms, 4×4×4 k-mesh, light settings): 59 s (bands at 12 k-points) and 92 s (bands at 18 k-points) on 16 vCPUs (AMD EPYC).", "BoltzTraP2, band interpolation and Boltzmann transport (10 atoms, 11 bands, 206 irreducible k-points): 13 s on 4 vCPUs (AMD EPYC).", "BoltzTraP2, band interpolation and search for valleys (10 atoms, 11 bands, 206 irreducible k-points): 4 s on 4 vCPUs (AMD EPYC).", "Together these used 53 vCPU-minutes."]}}